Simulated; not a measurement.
{"series": "Guests making the same hops into vacancies of amorphous MoN: hop 4, between sites of Mo", "what_changes": "the guest", "about": "These values are gathered from the members' own records, and the series may have further members that aren't given here. A pair of members is compared in the methods that have both. The methods disagree on it if two put it in opposite orders, each by more than any stated margin, and it's otherwise too close to tell if one is within that margin. Signs are counted likewise. A percentage is null where the mean size is within the margin. Agreement between methods doesn't show that they're right.", "quantities": [{"quantity": "the energy of putting the guest on that site, against both elements, in eV", "methods_and_checks": ["Plane-wave PAW DFT, on paths that a learned potential proposed, in cells of 100 to 120 atoms that learned potentials quenched. The other methods are single points on them, and PBEsol's and RPBE's are scaled to their own volumes. This sort of host hasn't been checked. In metallic glasses, changes between guests in the main method's mean activation over the host's own atom missed those in measured activation energies of diffusion by 105% of their size. Sites differ, and one guest's barriers in one host scatter by a median 60% of their mean."], "members": [{"member": "Li", "r²SCAN": -0.39, "PBEsol": -0.12, "RPBE": -0.37}, {"member": "Be", "r²SCAN": -0.22, "PBEsol": 0.29, "RPBE": 0.0}, {"member": "B", "r²SCAN": 1.37, "PBEsol": 1.42, "RPBE": 1.11}, {"member": "Na", "r²SCAN": 0.87, "PBEsol": 1.28, "RPBE": 0.94}, {"member": "Mg", "r²SCAN": -0.01, "PBEsol": 0.3, "RPBE": 0.05}, {"member": "Al", "r²SCAN": -0.41, "PBEsol": 0.23, "RPBE": -0.01}, {"member": "Si", "r²SCAN": 0.6, "PBEsol": 0.57, "RPBE": 0.5}, {"member": "P", "r²SCAN": 1.62, "PBEsol": 1.62, "RPBE": 1.53}, {"member": "K", "note": "The host seems to have settled around this guest, and that gain would count as the guest's."}, {"member": "Ti", "r²SCAN": -2.22, "PBEsol": -2.11, "RPBE": -2.05}, {"member": "V", "r²SCAN": -1.28, "PBEsol": -1.19, "RPBE": -1.16}, {"member": "Cr"}, {"member": "Mn"}, {"member": "Fe"}, {"member": "Co"}, {"member": "Ni"}, {"member": "Cu", "r²SCAN": 1.81, "PBEsol": 2.01, "RPBE": 1.8}, {"member": "Zn", "r²SCAN": 1.7, "PBEsol": 1.88, "RPBE": 1.75}, {"member": "Ga", "r²SCAN": 1.73, "PBEsol": 1.75, "RPBE": 1.58}, {"member": "Ge", "r²SCAN": 2.29, "PBEsol": 2.2, "RPBE": 2.05}, {"member": "Y", "r²SCAN": -1.25, "PBEsol": -1.11, "RPBE": -1.13}, {"member": "Zr", "r²SCAN": -1.87, "PBEsol": -1.8, "RPBE": -1.85}, {"member": "Nb", "r²SCAN": -1.16, "PBEsol": -1.06, "RPBE": -1.08}, {"member": "Ru", "r²SCAN": 1.44, "PBEsol": 1.5, "RPBE": 1.42}, {"member": "Rh", "PBEsol": 1.78, "RPBE": 1.61}, {"member": "Pd", "r²SCAN": 1.3, "PBEsol": 1.11, "RPBE": 1.08}, {"member": "Ag", "note": "With no vacancy beside it, the guest slid 1.0 Å off the site.", "r²SCAN": 1.98, "PBEsol": 1.76}, {"member": "In", "r²SCAN": 2.08, "PBEsol": 2.16, "RPBE": 2.19}, {"member": "Sn", "PBEsol": 3.1, "RPBE": 2.85}, {"member": "Sb", "note": "With no vacancy beside it, the guest slid 1.0 Å off the site.", "r²SCAN": 2.71, "PBEsol": 2.29, "RPBE": 2.49}, {"member": "La", "r²SCAN": -0.41, "PBEsol": -0.23, "RPBE": -0.33}, {"member": "Hf", "r²SCAN": -1.93, "RPBE": -1.82}, {"member": "Ta", "r²SCAN": -1.09, "PBEsol": -0.97, "RPBE": -0.99}, {"member": "W", "r²SCAN": 0.35, "PBEsol": 0.33, "RPBE": 0.32}, {"member": "Re", "r²SCAN": 1.2, "PBEsol": 1.19, "RPBE": 1.17}, {"member": "Ir", "r²SCAN": 2.24, "PBEsol": 2.32, "RPBE": 2.16}, {"member": "Pt", "PBEsol": 2.84, "RPBE": 2.49}, {"member": "Au", "PBEsol": 2.99}, {"member": "Bi", "note": "With no vacancy beside it, the guest slid 1.1 Å off the site.", "r²SCAN": 3.54, "PBEsol": 3.35, "RPBE": 3.41}]}, {"quantity": "the guest's binding to the vacancy, positive where they attract, in eV", "methods_and_checks": ["Plane-wave PAW DFT, on paths that a learned potential proposed, in cells of 100 to 120 atoms that learned potentials quenched. The other methods are single points on them, and PBEsol's and RPBE's are scaled to their own volumes. This sort of host hasn't been checked. In metallic glasses, changes between guests in the main method's mean activation over the host's own atom missed those in measured activation energies of diffusion by 105% of their size. Sites differ, and one guest's barriers in one host scatter by a median 60% of their mean."], "members": [{"member": "Li", "note": "The guest's places with and without the vacancy are 1.3 Å apart, so the difference between two sites might count as binding."}, {"member": "Be", "note": "The guest's places with and without the vacancy are 1.5 Å apart, so the difference between two sites might count as binding."}, {"member": "B", "note": "The guest's places with and without the vacancy are 1.1 Å apart, so the difference between two sites might count as binding."}, {"member": "Na", "note": "The guest's places with and without the vacancy are 1.3 Å apart, so the difference between two sites might count as binding."}, {"member": "Mg", "note": "The guest's places with and without the vacancy are 1.4 Å apart, so the difference between two sites might count as binding."}, {"member": "Al", "note": "Its record lists a doubt.", "r²SCAN": 0.72, "PBEsol": 0.93, "RPBE": 0.81}, {"member": "Si", "note": "Its record lists a doubt.", "r²SCAN": 0.78, "PBEsol": 0.76, "RPBE": 0.57}, {"member": "P", "note": "The guest's places with and without the vacancy are 2.4 Å apart, so the difference between two sites would count as binding."}, {"member": "K", "note": "The host seems to have settled around this guest, and that gain would count as the guest's."}, {"member": "Ti", "r²SCAN": 0.11, "PBEsol": 0.04, "RPBE": 0.01}, {"member": "V", "r²SCAN": -0.06, "PBEsol": -0.05, "RPBE": -0.03}, {"member": "Cr"}, {"member": "Mn"}, {"member": "Fe"}, {"member": "Co"}, {"member": "Ni"}, {"member": "Cu", "note": "The guest's places with and without the vacancy are 1.5 Å apart, so the difference between two sites might count as binding."}, {"member": "Zn", "note": "The guest's places with and without the vacancy are 2.0 Å apart, so the difference between two sites would count as binding."}, {"member": "Ga", "note": "The pair falls from its start with hardly any barrier, so that is no resting place."}, {"member": "Ge", "PBEsol": 0.81, "RPBE": 0.58}, {"member": "Y", "note": "The guest's places with and without the vacancy are 1.3 Å apart, so the difference between two sites might count as binding."}, {"member": "Zr", "r²SCAN": 0.33, "PBEsol": 0.29, "RPBE": 0.03}, {"member": "Nb", "r²SCAN": 0.06, "PBEsol": 0.07, "RPBE": -0.01}, {"member": "Ru", "r²SCAN": 0.12, "PBEsol": 0.19, "RPBE": 0.24}, {"member": "Rh", "r²SCAN": 0.26, "PBEsol": 0.4, "RPBE": 0.39}, {"member": "Pd", "note": "Beside the vacancy the guest led to an arrangement that is lower for the host's own atom too, and that gain would count as binding."}, {"member": "Ag", "note": "The guest's places with and without the vacancy are 1.5 Å apart, so the difference between two sites might count as binding."}, {"member": "In", "note": "The guest's places with and without the vacancy are 1.0 Å apart, so the difference between two sites might count as binding."}, {"member": "Sn", "PBEsol": 0.83, "RPBE": 0.44}, {"member": "Sb", "note": "The guest's places with and without the vacancy are 1.0 Å apart, so the difference between two sites might count as binding."}, {"member": "La", "note": "The guest's places with and without the vacancy are 1.2 Å apart, so the difference between two sites might count as binding."}, {"member": "Hf", "r²SCAN": 0.13, "PBEsol": 0.16, "RPBE": -0.06}, {"member": "Ta", "r²SCAN": 0.13, "PBEsol": 0.12, "RPBE": 0.05}, {"member": "W", "r²SCAN": 0.11, "PBEsol": 0.09, "RPBE": 0.09}, {"member": "Re", "r²SCAN": 0.28, "PBEsol": 0.23, "RPBE": 0.27}, {"member": "Ir", "note": "Its record lists a doubt.", "r²SCAN": 0.4, "PBEsol": 0.48, "RPBE": 0.48}, {"member": "Pt", "note": "The vacancy didn't stay open beside this guest."}, {"member": "Au", "note": "The guest's places with and without the vacancy are 1.3 Å apart, so the difference between two sites might count as binding."}, {"member": "Bi", "note": "The pair falls from its start with hardly any barrier, so that is no resting place."}]}, {"quantity": "the hop's barrier, in eV", "methods_and_checks": ["Plane-wave PAW DFT, on paths that a learned potential proposed, in cells of 100 to 120 atoms that learned potentials quenched. The other methods are single points on them, and PBEsol's and RPBE's are scaled to their own volumes. This sort of host hasn't been checked. In metallic glasses, changes between guests in the main method's mean activation over the host's own atom missed those in measured activation energies of diffusion by 105% of their size. Sites differ, and one guest's barriers in one host scatter by a median 60% of their mean."], "members": [{"member": "Li", "note": "The guest hardly rests at its start, as its path rises by under 0.05 eV, on the band or in the single points."}, {"member": "Be", "note": "Its record lists a doubt.", "r²SCAN": 0.56, "PBEsol": 0.33, "RPBE": 0.47}, {"member": "B", "note": "Its record lists a doubt.", "r²SCAN": 0.41, "PBEsol": 0.37, "RPBE": 0.38}, {"member": "Na", "note": "The guest hardly rests at its start, as its path rises by under 0.05 eV, on the band or in the single points."}, {"member": "Mg", "note": "Its record lists a doubt.", "r²SCAN": 0.18, "PBEsol": 0.18, "RPBE": 0.16}, {"member": "Al", "note": "Its record lists a doubt.", "r²SCAN": 0.73, "PBEsol": 0.61, "RPBE": 0.66}, {"member": "Si", "note": "Its record lists a doubt.", "r²SCAN": 0.33, "PBEsol": 0.39, "RPBE": 0.33}, {"member": "P", "note": "Its record lists a doubt.", "r²SCAN": 2.42, "PBEsol": 2.09, "RPBE": 2.35}, {"member": "K", "note": "From both sites the guest relaxed to within 1 Å of one place, so it makes no hop between them."}, {"member": "Ti", "r²SCAN": 0.68, "PBEsol": 0.74, "RPBE": 0.64}, {"member": "V", "PBEsol": 1.18, "RPBE": 1.02}, {"member": "Cr"}, {"member": "Mn"}, {"member": "Fe"}, {"member": "Co"}, {"member": "Ni"}, {"member": "Cu", "note": "Its record lists a doubt.", "r²SCAN": 0.06, "PBEsol": 0.12}, {"member": "Zn", "note": "From both sites the guest relaxed to within 1 Å of one place, so it makes no hop between them."}, {"member": "Ga", "note": "The guest hardly rests at its start, as its path rises by under 0.05 eV, on the band or in the single points."}, {"member": "Ge", "r²SCAN": 0.57, "PBEsol": 0.54, "RPBE": 0.5}, {"member": "Y", "note": "Its record lists a doubt.", "r²SCAN": 0.89, "PBEsol": 0.66}, {"member": "Zr", "r²SCAN": 0.47, "PBEsol": 0.61, "RPBE": 0.39}, {"member": "Nb", "r²SCAN": 0.86, "PBEsol": 0.93, "RPBE": 0.78}, {"member": "Mo", "r²SCAN": 1.16, "PBEsol": 1.19, "RPBE": 1.07}, {"member": "Ru", "r²SCAN": 0.77, "PBEsol": 0.91, "RPBE": 0.86}, {"member": "Rh", "r²SCAN": 0.78, "PBEsol": 0.93}, {"member": "Pd", "note": "Its record lists a doubt.", "r²SCAN": 0.41, "PBEsol": 0.34, "RPBE": 0.45}, {"member": "Ag", "note": "From both sites the guest relaxed to within 1 Å of one place, so it makes no hop between them."}, {"member": "In", "note": "Its record lists a doubt.", "r²SCAN": 0.62, "PBEsol": 0.66, "RPBE": 0.72}, {"member": "Sn", "r²SCAN": 0.19, "PBEsol": 0.21, "RPBE": 0.14}, {"member": "Sb", "r²SCAN": 0.46, "PBEsol": 0.56, "RPBE": 0.48}, {"member": "La", "note": "From both sites the guest relaxed to within 1 Å of one place, so it makes no hop between them."}, {"member": "Hf", "r²SCAN": 0.35, "PBEsol": 0.52, "RPBE": 0.32}, {"member": "Ta", "r²SCAN": 0.81, "PBEsol": 0.87, "RPBE": 0.76}, {"member": "W", "r²SCAN": 1.14, "PBEsol": 1.11, "RPBE": 1.03}, {"member": "Re", "r²SCAN": 1.34, "PBEsol": 1.27, "RPBE": 1.27}, {"member": "Ir", "note": "Its record lists a doubt.", "r²SCAN": 1.01, "PBEsol": 1.08, "RPBE": 1.06}, {"member": "Pt", "note": "Beside this guest, a host atom (Mo) moved into the vacancy, so the guest doesn't make this hop."}, {"member": "Au", "note": "Its record lists a doubt.", "PBEsol": 0.83, "RPBE": 1.2}, {"member": "Bi", "note": "The guest hardly rests at its start, as its path rises by under 0.05 eV, on the band or in the single points."}]}, {"quantity": "the energy of forming the vacancy beside the guest and making the hop, over that for the host's own atom, in eV", "methods_and_checks": ["Plane-wave PAW DFT, on paths that a learned potential proposed, in cells of 100 to 120 atoms that learned potentials quenched. The other methods are single points on them, and PBEsol's and RPBE's are scaled to their own volumes. This sort of host hasn't been checked. In metallic glasses, changes between guests in the main method's mean activation over the host's own atom missed those in measured activation energies of diffusion by 105% of their size. Sites differ, and one guest's barriers in one host scatter by a median 60% of their mean."], "members": [{"member": "Li", "note": "The guest hardly rests at its start, as its path rises by under 0.05 eV, on the band or in the single points."}, {"member": "Be", "note": "The guest's places with and without the vacancy are 1.5 Å apart, so the difference between two sites might count as binding."}, {"member": "B", "note": "The guest's places with and without the vacancy are 1.1 Å apart, so the difference between two sites might count as binding."}, {"member": "Na", "note": "The guest hardly rests at its start, as its path rises by under 0.05 eV, on the band or in the single points."}, {"member": "Mg", "note": "The guest's places with and without the vacancy are 1.4 Å apart, so the difference between two sites might count as binding."}, {"member": "Al", "note": "Its record lists a doubt.", "r²SCAN": -1.15, "PBEsol": -1.52, "RPBE": -1.22}, {"member": "Si", "note": "Its record lists a doubt.", "r²SCAN": -1.61, "PBEsol": -1.56, "RPBE": -1.32}, {"member": "P", "note": "The guest's places with and without the vacancy are 2.4 Å apart, so the difference between two sites would count as binding."}, {"member": "K", "note": "From both sites the guest relaxed to within 1 Å of one place, so it makes no hop between them."}, {"member": "Ti", "r²SCAN": -0.58, "PBEsol": -0.5, "RPBE": -0.45}, {"member": "V", "r²SCAN": -0.28, "PBEsol": 0.04, "RPBE": -0.03}, {"member": "Cr"}, {"member": "Mn"}, {"member": "Fe"}, {"member": "Co"}, {"member": "Ni"}, {"member": "Cu", "note": "The guest's places with and without the vacancy are 1.5 Å apart, so the difference between two sites might count as binding."}, {"member": "Zn", "note": "From both sites the guest relaxed to within 1 Å of one place, so it makes no hop between them."}, {"member": "Ga", "note": "The guest hardly rests at its start, as its path rises by under 0.05 eV, on the band or in the single points."}, {"member": "Ge", "r²SCAN": -1.4, "PBEsol": -1.46, "RPBE": -1.16}, {"member": "Y", "note": "The guest's places with and without the vacancy are 1.3 Å apart, so the difference between two sites might count as binding."}, {"member": "Zr", "r²SCAN": -1.01, "PBEsol": -0.88, "RPBE": -0.72}, {"member": "Nb", "r²SCAN": -0.36, "PBEsol": -0.33, "RPBE": -0.28}, {"member": "Ru", "r²SCAN": -0.51, "PBEsol": -0.47, "RPBE": -0.46}, {"member": "Rh", "PBEsol": -0.67, "RPBE": -0.64}, {"member": "Pd", "note": "Beside the vacancy the guest led to an arrangement that is lower for the host's own atom too, and that gain would count as binding."}, {"member": "Ag", "note": "From both sites the guest relaxed to within 1 Å of one place, so it makes no hop between them."}, {"member": "In", "note": "The guest's places with and without the vacancy are 1.0 Å apart, so the difference between two sites might count as binding."}, {"member": "Sn", "PBEsol": -1.81, "RPBE": -1.38}, {"member": "Sb", "note": "The guest's places with and without the vacancy are 1.0 Å apart, so the difference between two sites might count as binding."}, {"member": "La", "note": "From both sites the guest relaxed to within 1 Å of one place, so it makes no hop between them."}, {"member": "Hf", "r²SCAN": -0.94, "PBEsol": -0.83, "RPBE": -0.69}, {"member": "Ta", "r²SCAN": -0.48, "PBEsol": -0.44, "RPBE": -0.36}, {"member": "W", "r²SCAN": -0.12, "PBEsol": -0.18, "RPBE": -0.13}, {"member": "Re", "r²SCAN": -0.09, "PBEsol": -0.15, "RPBE": -0.08}, {"member": "Ir", "note": "Its record lists a doubt.", "r²SCAN": -0.55, "PBEsol": -0.6, "RPBE": -0.49}, {"member": "Pt", "note": "Beside this guest, a host atom (Mo) moved into the vacancy, so the guest doesn't make this hop."}, {"member": "Au", "note": "The guest's places with and without the vacancy are 1.3 Å apart, so the difference between two sites might count as binding."}, {"member": "Bi", "note": "The guest hardly rests at its start, as its path rises by under 0.05 eV, on the band or in the single points."}]}]}